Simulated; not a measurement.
{"formula": "BaSrZn2F8", "space_group": "I-4", "property": "electric field gradients and quadrupole couplings", "method": {"name": "r²SCAN", "program": "dft", "known_error": "In our tests on 74 crystals, 83 quadrupole couplings of various elements lay typically 10% from the measured ones, and within 25% four times in five, though small ones can be far off."}, "notes": ["The gradients are for atoms at rest. Vzz is the tensor's principal value of largest size. A coupling is the size of eQVzz/h, for the isotope's tabulated quadrupole moment Q (Stone, IAEA, INDC(NDS)-0833, 2021). A site's number counts its element's sites in the structure's order.", "The remaining notes are on the crystal's structure and ground state.", "The gap of a halide in r²SCAN is typically 25 to 35% too narrow, by our tests."], "structure": {"cell": {"a": 5.549, "c": 12.07}, "sites": [["Ba", "2a", 0, 0, 0], ["Sr", "2c", 0, 0.5, 0.25], ["Zn", "2b", 0, 0, 0.5], ["Zn", "2d", 0, 0.5, 0.75], ["F", "8g", 0.1422, 0.2528, 0.4136], ["F", "8g", 0.1651, 0.751, 0.828]], "relaxed_in": "r²SCAN", "starting_structure": "a calculated one from the Alexandria database"}, "values": {"sites": {"Ba": {"Vzz_1e21_V_per_m2": -5.07, "asymmetry": 0.0, "isotope": "137Ba", "quadrupole_coupling_size_MHz": 28.9, "highest_NQR_line_MHz": 14.5}, "Sr": {"Vzz_1e21_V_per_m2": -1.47, "asymmetry": 0.0, "isotope": "87Sr", "quadrupole_coupling_size_MHz": 10.8, "highest_NQR_line_MHz": 1.8}, "Zn1": {"Vzz_1e21_V_per_m2": 1.43, "asymmetry": 0.0, "Vzz_axis": "along c", "isotope": "67Zn", "quadrupole_coupling_size_MHz": 4.2, "highest_NQR_line_MHz": 1.26}, "Zn2": {"Vzz_1e21_V_per_m2": 4.17, "asymmetry": 0.0, "Vzz_axis": "along c", "isotope": "67Zn", "quadrupole_coupling_size_MHz": 12.3, "highest_NQR_line_MHz": 3.69}, "F1": {"Vzz_1e21_V_per_m2": 7.52, "asymmetry": 0.07}, "F2": {"Vzz_1e21_V_per_m2": 7.24, "asymmetry": 0.22}}}, "ground_state": {"method": "r²SCAN", "program": "dft", "energy_above_hull_meV_per_atom": 45, "magnetic_order": "none"}, "run_times": {"this_property": ["r²SCAN single point with electric field gradients (12 atoms, 200 k-points): 14 s on 4 vCPUs (AMD EPYC)."]}}